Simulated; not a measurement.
{"formula": "HfZrO4", "space_group": "I4_1md", "property": "Bader charges", "method": {"name": "r²SCAN, with Bader's analysis of the density", "program": "our DFT code", "known_error": "In our tests on over 100 crystals, our DFT code's and VASP's mean charges of an element differed by 0.01 e in the median, and by about 0.3 e at most, in perchlorates, where our DFT code's match a calculation with all the electrons."}, "notes": ["A Bader charge is not an oxidation state: in a salt it's usually smaller, and in an alloy it also counts how the atoms share the space.", "Our own script averages the atoms' charges, and gives any maximum of the density on a bond between two like atoms of a non-metal or metalloid to those atoms.", "The values leave out spin–orbit coupling.", "The remaining notes are on the crystal's structure and ground state.", "The gap in r²SCAN is typically 20 to 30% too narrow, by our tests."], "values": {"mean_charges_e": {"Hf": 2.74, "Zr": 2.7, "O": -1.36}, "mean_basin_volumes_Å3": {"Hf": 9.8, "Zr": 9.8, "O": 11.9}}, "structure": {"cell": {"a": 7.178, "c": 10.43}, "sites": [["Hf", "8b", 0, 0.2502, 0], ["Zr", "8b", 0, 0.2498, 0.499], ["O", "4a", 0, 0, 0.0969], ["O", "4a", 0, 0, 0.3484], ["O", "4a", 0, 0, 0.5986], ["O", "4a", 0, 0, 0.8471], ["O", "16c", 0.2482, 0.2511, 0.1512]], "relaxed_in": "r²SCAN", "starting_structure": "a calculated one from the Materials Project"}, "ground_state": {"method": "r²SCAN", "program": "our DFT code", "energy_above_hull_meV_per_atom": 37, "magnetic_order": "none"}, "notes_on_the_results": {"notes": ["The remaining notes are on the crystal's structure and ground state.", "The crystal's relaxation began in space group Cm with 24 atoms in the primitive cell, and ended within 0.03 Å of the higher symmetry of space group I4_1md."]}, "run_times": {"this_property": ["Our DFT code, r²SCAN single point with Bader charges (24 atoms, 144 k-points): 20 s on 16 vCPUs (AMD EPYC)."]}}